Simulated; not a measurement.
{"formula": "OsSi", "space_group": "P2_13", "property": "relaxed structure and ground state", "method": {"name": "B3LYP", "program": "dft", "in_general": "The crystal is relaxed with density functional theory in a plane-wave PAW code, using B3LYP, a hybrid functional that was fitted to molecules, with a fifth of exact exchange, with spin. DFT starts from a learned potential's guess (PET-MAD or PET-OMat) where that lies near the starting structure, and from the starting structure too where the guess goes far. A few collinear magnetic orders are tried wherever a moment survives, and the relaxation keeps the starting symmetry unless such an order lowers it. All this is at 0 K, for perfectly ordered crystals, without zero-point energy, spin–orbit coupling, a Hubbard U or long-range dispersion forces. Here r²SCAN relaxes each crystal first and searches its magnetic orders. B3LYP then relaxes it again on a coarser k-mesh, and its energy is corrected to the usual mesh by the change that r²SCAN shows between the two. In HSE06, where we tested it, that leaves an error of about 2 meV per atom in an insulator, and up to 20 in a metal. Where both functionals give a crystal no moments and a gap of over 0.15 eV, and r²SCAN shows that the coarser mesh displaces its structure, that is corrected in the same way."}, "values": {"volume_Å3_per_atom": 14.04, "density_g_per_cm3": 12.91, "formation_energy_eV_per_atom": -0.338, "band_gap_eV": 1.48, "least_direct_gap_eV": 1.52, "magnetic_order": "none"}, "structure": {"cell": {"a": 4.825}, "sites": [["Os", "4a", 0.1345, 0.1345, 0.1345], ["Si", "4a", 0.4179, 0.4179, 0.4179]], "relaxed_in": "B3LYP", "starting_structure": "a measured one from the Crystallography Open Database", "before_relaxation": {"space_group": "P2_13", "cell": {"a": 4.729}, "sites": [["Os", "4a", 0.11, 0.11, 0.11], ["Si", "4a", 0.41, 0.41, 0.41]]}}, "measured": ["Measured at an unlisted temperature: a = 4.729 Å (Korst et al., Journal of Physical Chemistry 61, 1541, 1957; COD 1527671). The relaxed volume is 6.2% larger. In the measured cell, the relaxed fractional coordinates put every atom within 0.21 Å of its measured place."], "notes_on_the_results": {"notes": ["Relaxed OsSi: space group P2_13, 8 atoms in the primitive cell, 14.04 Å³ per atom, 12.91 g/cm³", "Neighbours: Os has 7 Si (1 at 2.37, 3 at 2.41 and 3 at 2.87 Å) and 6 Os at 2.96 Å. Si has 7 Os (1 at 2.37, 3 at 2.41 and 3 at 2.87 Å). The shortest Si–Si distance is 3.01 Å.", "Formation energy: −0.338 eV per atom, from hcp Os (space group P6_3/mmc) and Si (space group Fd-3m).", "Magnetism: no moments. No lower state with moments came from a search in r²SCAN, or from a start with high spins in B3LYP.", "r²SCAN had relaxed the crystal to 13.46 Å³ per atom.", "Band gap (B3LYP): 1.48 eV, indirect, from a point near k = (0.3, 0, 0) to a point near k = (0.38, 0, 0). At their nearest, the two edges' k-points lie 0.11 Å⁻¹ apart. The least direct gap is 1.52 eV, at a point near k = (0.33, 0, 0). On this structure r²SCAN's gap is 0.59 eV, and its least direct gap is 0.62 eV. Here k is in the reciprocal axes of the conventional cell."]}, "run_times": {"this_calculation": ["r²SCAN single point, 4 runs (8 atoms): from 3 s (5×5×5 k-mesh) to 11 s (432 k-points) on 4 vCPUs, summing to 33 s.", "r²SCAN relaxation (8 atoms, 250 k-points, 5 steps): 25 s on 4 vCPUs (Intel Xeon).", "B3LYP single point, 4 runs (8 atoms): from 10 s (128 k-points) to 29 s (5×5×5 k-mesh, spin-polarised) on 16 vCPUs (AMD EPYC), summing to 77 s.", "B3LYP relaxation (8 atoms, 5×5×5 k-mesh, 5 steps): 82 s on 16 vCPUs (AMD EPYC).", "r²SCAN single point with band energies, 3 runs (8 atoms, 250 k-points): from 6 s (bands at 20 k-points) to 10 s (bands at 13 k-points) on 4 vCPUs, summing to 25 s.", "B3LYP single point with band energies (8 atoms, 128 k-points, bands at 3 k-points): 17 s on 16 vCPUs (AMD EPYC).", "Together these used 52 vCPU-minutes."]}}